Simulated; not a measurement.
{"formula": "VO2", "space_group": "Pbca", "property": "refractive index and optical absorption", "method": {"name": "r²SCAN+U by independent particles, moved to HSE06's gap, without excitons, local fields, phonons or spin–orbit coupling", "program": "dft", "known_error": "We have no test on magnets, and in our tests on 54 other crystals with direct gaps over 1.2 eV, it missed the refractive index measured below the gap by 3% on average."}, "notes": ["HSE06 can hold up moments and open a false gap in a compound that is really a metal, as many with one d electron or a mixed valence are.", "The onsets share the error of HSE06's gap. In our tests on seven magnetic oxides of Ti or V, HSE06's gap was 0.9 to 2.2 eV wider than the measured one.", "The remaining notes are on the crystal's structure and ground state.", "A real form can lie above another if it is made at high pressure or temperature. DFT can also misrank two forms, as r²SCAN puts rutile above anatase, and hcp Co above bcc.", "r²SCAN+U can choose the wrong magnetic order, or give one to a crystal that really has none.", "A U can give moments to a compound with one d electron that really has none, as it does the metal SrVO₃, and VO₂, whose ions really pair."], "caution": "Some of these results are doubtful; see the notes after them.", "structure": {"cell": {"a": 5.109, "b": 9.061, "c": 5.32}, "sites": [["V", "8c", 0.1469, 0.129, 0.0916], ["O", "8c", 0.0299, 0.7267, 0.1196], ["O", "8c", 0.1925, 0.5071, 0.3641]], "relaxed_in": "r²SCAN+U (U = 1 eV on V)", "starting_structure": "a calculated one from the Materials Project"}, "values": {"refractive_index_at_long_wavelengths": 2.65, "electronic_permittivity": 7.0, "refractive_index_at_589_nm": 3.14, "refractive_index_at_589_nm_by_polarisation": {"along a": 2.78, "along b": 3.29, "along c": 3.31}, "birefringence_at_long_wavelengths": 0.33, "birefringence_at_589_nm": 0.535, "abbe_number": null, "onset_of_direct_absorption_at_1_per_μm_eV": 2.13, "onset_above_band_gap_eV": 0.28, "onset_of_direct_absorption_at_10_per_μm_eV": 2.25, "direct_absorption_at_589_nm_per_μm": 0.66, "efficiency_of_an_ideal_solar_cell_0.5_μm_thick_by_direct_absorption_percent": 19.1}, "measured": ["Measured on VO2 (P21/c): electronic permittivity 12 (295 K, infrared micro-transmission).", "Measured on VO2 (P21/c): electronic permittivity 9.7.", "Measured on VO2 (P21/c): refractive index 2.76 (at 3400 nm).", "Measured on VO2 (P21/c): refractive index 2.51 (at 630 nm).", "Measured on VO2 (P21/c): refractive index 2.59."], "ground_state": {"method": "r²SCAN+U", "program": "dft", "energy_above_hull_meV_per_atom": 6, "magnetic_order": "ferromagnetic"}, "notes_on_the_results": {"notes": ["Every transition is moved up by 1.50 eV, which makes the least direct gap 1.86 eV, as in HSE06. That is also its band gap.", "The transition across r²SCAN+U's least direct gap, at Γ, is forbidden or nearly so: its Kane energy 2|p|²/m is under 0.01 eV. The first transition at that point whose mean Kane energy is 1 eV or more lies 2.51 eV higher.", "Some polarisation reaches 1 per μm at 1.98 eV, and at 2.18 eV all of them do, a spread of 0.20 eV. By axis, it is first reached at 2.13 eV along a, 1.98 eV along b and 2.18 eV along c.", "Up to 9 eV, the mean ε₂, smoothed, has peaks of 6.3 at 2.8 eV and 8.3 at 5.6 eV.", "Light of 589 nm lies above the direct gap, so the index there is the real part of a complex one, which we haven't tested and which can change fast with the wavelength. The mean index rises by 0.3471 from 656 to 486 nm, for an Abbe number of 6.2, which doesn't count, since the crystal absorbs at or near those wavelengths.", "Sunlight (AM1.5G) offers 18.1 mA/cm² above the band gap of 1.86 eV, of which a film 500 nm thick on a mirror, with no reflection at its front, absorbs 13.4. With only the radiative loss of a perfect absorber with that gap, a film's efficiency would be 19.1%. That is as uncertain as the absorption near the edge.", "The shift exceeds the gap that it corrects, so the strength of the absorption near the edge is uncertain. Where that absorption is strong, the index is uncertain too, even at long wavelengths. In a magnet one shift for all transitions is crude, and those within an ion's own shell, which colour many such crystals, are missing.", "The remaining notes are on the crystal's structure and ground state.", "The crystal lies 6 meV per atom above another structure of this formula, one from our own calculations in space group P2_1/c.", "The gap depends on the magnetic order: on the k-points of the final runs in r²SCAN+U, an order with opposed spins at +15.6 meV per V has a gap about 0.6 eV wider than the given order's."]}, "run_times": {"this_property": ["HSE06 single point (24 atoms, 32 k-points, spin-polarised): 56 s on 16 vCPUs (AMD EPYC).", "r²SCAN+U single point with independent-particle optics, 2 runs (24 atoms, 180 k-points, spin-polarised): 47 s (1 k-point for the optics, 68 empty bands) and 12 min (100 empty bands) on 16 vCPUs (AMD EPYC).", "Together these used 3.6 vCPU-hours."]}}